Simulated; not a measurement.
{"formula": "LuAgSe2", "space_group": "P-3m1", "property": "band gap", "method": {"name": "HSE06, without phonons or spin–orbit coupling, but for the values that name the coupling", "program": "dft", "known_error": "In our tests on 80 compounds of Cu or Ag, HSE06 missed the measured gap by 0.35 eV on average, and was usually too narrow."}, "notes": ["HSE06's band edges were sought on its k-mesh, at points where the ground state's bands lie at or near their edges, and where its own levels pointed to a narrower gap. So a place that symmetry doesn't fix is usually taken from those bands, and is only rough.", "The change that spin–orbit coupling makes to the gap is from HSE06 made self-consistent with it.", "Coordinates of k are in the reciprocal axes of the conventional cell."], "values": {"band_gap_eV": 2.04, "gap_type": "indirect", "valence_top_at": "A", "conduction_bottom_at": "near k = (0, 0.48, 0.43)", "least_direct_gap_eV": 2.61, "least_direct_gap_at": "L", "band_gap_with_spin_orbit_eV": 1.89, "least_direct_gap_with_spin_orbit_eV": 2.53}, "structure": {"cell": {"a": 4.01, "c": 6.676}, "sites": [["Ag", "1a", 0, 0, 0], ["Lu", "1b", 0, 0, 0.5], ["Se", "2d", "1/3", "2/3", 0.2605]], "relaxed_in": "r²SCAN", "starting_structure": "a calculated one from the Alexandria database"}, "ground_state": {"method": "r²SCAN", "program": "dft", "energy_above_hull_meV_per_atom": 10, "band_gap_eV": 1.57, "magnetic_order": "none"}, "run_times": {"this_property": ["HSE06 single point with band energies (4 atoms, 144 k-points, bands at 3 k-points): 17 s on 16 vCPUs (Intel Xeon).", "r²SCAN+SOC single point with band energies (4 atoms, 75 k-points, with a search for the band edges over many further k-points): 7 s on 16 vCPUs (Intel Xeon).", "HSE06+SOC single point with band energies (4 atoms, 144 k-points, bands at 1 k-point): 90 s on 16 vCPUs (Intel Xeon).", "Together these used 30 vCPU-minutes."]}}